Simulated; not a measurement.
{"formula": "LiTlPdF6", "space_group": "P4_2nm", "property": "magnetic ordering temperature, exchange couplings and magnons", "method": {"name": "r²SCAN fit to collinear orders' energies, with a classical Monte Carlo", "program": "The DFT code and UppASD 6.0.2", "known_error": "On insulators in our tests, it came within a quarter of the measured ordering temperature for 8 of 17, and was mostly too high."}, "notes": ["These values belong to the calculated collinear order, which may well not be the real one, and another order would have others.", "The couplings are from the energies of collinear orders, with the relaxed crystal held. 12 runs were made, in cells of up to 36 atoms. The k-meshes have 24 to 75 points.", "The model leaves out anisotropy, which can hold a collinear order against a small gain.", "The Curie–Weiss temperature is much rougher than an ordering temperature, and can have the wrong sign where couplings compete.", "A coupling's neighbours are the number of such pairs that an atom of its first site has, on average.", "With the same couplings, quantum spins S would have mean-field and Curie–Weiss temperatures (S + 1)/S times as large as these classical ones.", "The values leave out spin–orbit coupling.", "The remaining notes are on the crystal's structure and ground state.", "r²SCAN can choose the wrong magnetic order, or give one to a crystal that really has none."], "caution": "Some of these results are doubtful; see the notes after them.", "structure": {"cell": {"a": 4.923, "c": 9.941}, "sites": [["Li", "2a", 0, 0, 0], ["Tl", "2a", 0, 0, 0.3331], ["Pd", "2a", 0, 0, 0.6668], ["F", "4c", 0.1884, 0.1884, 0.8412], ["F", "4c", 0.1905, 0.1905, 0.1595], ["F", "4c", 0.2037, 0.2037, 0.5002]], "relaxed_in": "r²SCAN", "starting_structure": "a calculated one from the Alexandria database"}, "values": {"neel_temperature_K": 1.5, "mean_field_temperature_K": 20, "curie_weiss_temperature_K": -20, "model_keeps_the_order": false, "magnon_bandwidth_meV": null, "mean_spins_with_what_they_induce_μB": {"Pd": 2.0}, "chief_couplings": [{"pair": "Pd–Pd", "distance_Å": 4.92, "neighbours": 4, "spins": "half opposed", "J_meV": -0.29}, {"pair": "Pd–Pd", "distance_Å": 6.07, "neighbours": 4, "spins": "half opposed", "J_meV": 0.18}, {"pair": "Pd–Pd", "distance_Å": 6.07, "neighbours": 4, "spins": "half opposed", "J_meV": 0.1}, {"pair": "Pd–Pd", "distance_Å": 6.96, "neighbours": 2, "spins": "opposed", "J_meV": -2.52}]}, "ground_state": {"method": "r²SCAN", "program": "dft", "energy_above_hull_meV_per_atom": 35, "magnetic_order": "antiferromagnetic"}, "notes_on_the_results": {"notes": ["They are fitted to E = −Σ J e·e over pairs of unit vectors, so a positive J favours parallel spins. There are 4 couplings, out to 7.0 Å, which take in those of longer bonds. The fit has no separate term for one bond within that reach, at 6.96 Å, so its coupling is either missing or taken in by others. The fit misses the energies by 0.01 meV per spin, where those energies span 6.2 meV per spin.", "All of one atom's couplings add up to: Pd +5.03 meV. In such a sum each counts as positive where it favours this order. In the model, parallel spins lie 5.0 meV per spin above this order, with the structure held.", "Cooled in UppASD, the model ends in a spiral or canted state, 0.01 meV per spin below this order. That gain is 0.6% of the cooled state's energy. In that state the Pd–Pd pairs at 4.92 Å that are opposed in this order have a mean cosine of +0.29, and the Pd–Pd pairs at 4.92 Å that are parallel in this order have a mean cosine of −0.29.", "In a classical Monte Carlo (UppASD) the cooled state orders at 1.5 K, against 20 K in mean field. That state isn't the collinear order that was calculated, but is nearly level with it and has no net moment either, so its temperatures are taken for the crystal's. In one direction its order has next to no stiffness, since its layers or chains are hardly coupled or since couplings cancel, and a lone layer or chain of such spins never quite orders. So the Monte Carlo's figure is only an estimate: the temperature at which the order spreads across the finite sample that was simulated, or across one of its layers. Whether and where the real crystal orders would depend on its anisotropy and on quantum fluctuations, which are left out.", "The remaining notes are on the crystal's structure and ground state.", "Without a U, the gap in r²SCAN of a compound with moments on an open d shell can be several times too narrow."]}, "run_times": {"this_property": ["r²SCAN single point, 6 runs (36 atoms, spin-polarised): from 15 s to 22 s (both of those: 24 k-points) on 16 vCPUs (Intel Xeon), summing to 1.9 min.", "r²SCAN single point, 6 runs (spin-polarised): from 17 s (18 atoms, 75 k-points) to 64 s (36 atoms, 32 k-points) on 4 vCPUs (Intel Xeon), summing to 4.8 min.", "UppASD, classical Heisenberg Monte Carlo temperature scan with the model's ground state (4 spins and 28 couplings per cell, supercells of some thousands of spins): 36 s on 16 vCPUs (AMD EPYC).", "Together these used 59 vCPU-minutes."]}}